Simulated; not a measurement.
{"formula": "Dy2S2ICl", "space_group": "Pmm2", "property": "band gap", "method": {"name": "HSE06, without phonons or spin–orbit coupling, but for the values that name the coupling", "program": "our DFT code", "known_error": "In our tests on six semiconductors with 4f electrons in the core, HSE06's gap was narrower than the measured one, mostly an edge of absorption, by 0.35 eV on average and by up to 0.6."}, "notes": ["Real 4f levels can lie within the gap, and absorb light below it.", "The remaining notes are on the crystal's structure and ground state.", "Dy is calculated as trivalent, with its 4f electrons held in the core, so their moment and levels are left out. Its PAW file is pslibrary's, regenerated with an added f projector that was set by agreement with VASP.", "The ground state's values with spin–orbit coupling are our DFT code's without it, plus the changes that VASP finds in r²SCAN, since our DFT code can't add it with our PAW files that hold 4f electrons in the core."], "caution": "The crystal's structure or ground state is in some doubt; see the notes after the results.", "structure": {"cell": {"a": 4.073, "b": 5.341, "c": 8.221}, "sites": [["Dy", "1a", 0, 0, 0], ["Dy", "1d", 0.5, 0.5, 0.2757], ["S", "1b", 0, 0.5, 0.0556], ["S", "1c", 0.5, 0, 0.2254], ["I", "1b", 0, 0.5, 0.5462], ["Cl", "1c", 0.5, 0, 0.7916]], "relaxed_in": "r²SCAN+rVV10", "starting_structure": "a calculated one from the Open Quantum Materials Database"}, "values": {"band_gap_eV": 3.54, "gap_type": "direct", "valence_top_at": "Γ", "conduction_bottom_at": "Γ", "least_direct_gap_eV": 3.54, "band_gap_with_spin_orbit_eV": 3.39, "least_direct_gap_with_spin_orbit_eV": 3.39}, "ground_state": {"method": "r²SCAN+rVV10", "program": "our DFT code", "energy_above_hull_meV_per_atom": 16, "band_gap_eV": 2.97, "band_gap_with_spin_orbit_eV": 2.83, "magnetic_order_without_4f_moments": "none"}, "notes_on_the_results": {"notes": ["The gap with spin–orbit coupling is HSE06's, less the 0.15 eV that the coupling takes from the gap in VASP's r²SCAN on this structure. That is only an estimate, and may be too wide, since VASP's band edges weren't searched for. The least direct gap with it is estimated in the same way. The coupling can't be added in our DFT code, since our PAW files with 4f electrons in the core are only scalar-relativistic.", "The remaining notes are on the crystal's structure and ground state.", "The ground state's band edges weren't searched for again with spin–orbit coupling, so its gap with that may be too wide."]}, "run_times": {"this_property": ["Our DFT code, HSE06 single point with band energies (6 atoms, 64 k-points, bands at 4 k-points): 79 s on 16 vCPUs (Intel Xeon)."]}}